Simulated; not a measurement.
{"formula": "BaHfS3", "space_group": "Pm-3m", "property": "effective masses", "method": {"name": "r²SCAN+rVV10 without spin–orbit coupling or phonons, as the bare bands' conductivity masses, averaged over each edge's carriers at 300 K", "program": "The DFT code and BoltzTraP2 26.3.1", "known_error": "In our tests against HSE06 with spin–orbit coupling, r²SCAN's mean masses were 8% off for the electrons of 12 semiconductors and 13% off for the holes of nine, which were mostly too light."}, "notes": ["The distance to the next band is the least at one k-point, among the states within 0.1 eV of the edge."], "caution": "The crystal's structure or ground state is in some doubt; see the notes after the results.", "values": {"electron_mass_mₑ": 0.29, "electron_density_of_states_mass_mₑ": 0.98, "effective_density_of_conduction_states_at_300_K_per_cm3": 2.4e+19, "conduction_bottom_at": "Γ", "distance_to_the_next_conduction_band_eV": 0.0, "hole_mass_mₑ": 0.92, "hole_density_of_states_mass_mₑ": 2.7, "effective_density_of_valence_states_at_300_K_per_cm3": 1.1e+20, "valence_top_at": "R", "distance_to_the_next_valence_band_eV": 0.0}, "structure": {"cell": {"a": 4.976}, "sites": [["Ba", "1a", 0, 0, 0], ["Hf", "1b", 0.5, 0.5, 0.5], ["S", "3c", 0, 0.5, 0.5]], "relaxed_in": "r²SCAN+rVV10", "starting_structure": "a calculated one from the Alexandria database"}, "ground_state": {"method": "r²SCAN+rVV10", "program": "dft", "energy_above_hull_meV_per_atom": 29, "magnetic_order": "none"}, "notes_on_the_results": {"notes": ["Three bands meet at the conduction bottom, to within 5 meV.", "Three bands meet at the valence top, to within 5 meV.", "The remaining notes are on the crystal's structure and ground state.", "The crystal lies 29 meV per atom above another structure of this formula, one from the Materials Project in space group Pnma.", "At its size, the gap in r²SCAN+rVV10 is typically 20 to 40% too narrow, by our tests, and can be under half the real one."]}, "run_times": {"this_property": ["r²SCAN+rVV10 single point with band energies, 4 runs (5 atoms, 256 k-points): from 7 s (bands at 28 k-points) to 18 s (bands at 241 k-points) on 4 vCPUs (Intel Xeon), summing to 48 s.", "r²SCAN+rVV10 single point with band energies, 2 runs (5 atoms, 256 k-points, bands at 320 k-points): 4 to 7 s each on 16 vCPUs (AMD EPYC).", "BoltzTraP2, band interpolation and Boltzmann transport (5 atoms, 6 bands, 590 irreducible k-points): 29 s on 4 vCPUs (AMD EPYC).", "Together these used 8.1 vCPU-minutes."]}}